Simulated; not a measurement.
{"formula": "Sc4ZrRh", "space_group": "P4/mmm", "property": "magnetic ground state among collinear orders", "method": {"name": "r²SCAN", "program": "dft", "known_error": "On metals with no moment on V to Ni or in an f shell in our tests, it told rightly whether a magnet has a net moment or is an antiferromagnet in 4 of 7, gave moments to 7 of 18 that have no magnetic order, and made weak magnets' moments several times too large. Its competing phases and elements may have used any of our builds. Put on one zero, their energies agreed within 0.13 meV per atom in nine of ten, but about one magnetic run in fifty ended in another state."}, "notes": ["The moments are spins alone, and a site's is that within a sphere whose radius is about 0.4 of its atom's shortest bond.", "A label such as Sc1 counts that element's sites, in the structure's order."], "caution": "Some of these results are doubtful; see the notes after them.", "values": {"magnetic_order": "antiferromagnetic", "kind_of_order_is_decided_in_this_method": false, "net_moment_μB_per_formula_unit": 0.0, "site_moments_μB": {"Sc1": [0.22, -0.22], "Sc2": [0.32, -0.32], "Zr": [0.14, -0.14]}, "list_of_orders": [{"order": "the ground state's order (spins opposed in all of the Sc1–Sc1 pairs at 3.09 Å, none of the Sc2–Sc2 pairs at 3.28 Å and none at 4.38 Å)", "energy_meV_per_magnetic_atom": -2.5}, {"order": "Sc opposed to Zr (spins opposed in none of the Sc1–Sc1 pairs at 3.09 Å, all of the Sc2–Zr pairs at 3.19 Å, none of the Sc2–Sc2 pairs at 3.28 Å, none of the Zr–Zr pairs at 3.28 Å and none of the Sc2–Sc2 pairs at 4.38 Å)", "energy_meV_per_magnetic_atom": 0}, {"order": "spins opposed in all of the Sc1–Sc1 pairs at 3.09 Å, none of the Sc2–Sc2 pairs at 3.28 Å and all at 4.38 Å (no moment on Zr)", "energy_meV_per_magnetic_atom": 6.2}]}, "structure": {"cell": {"a": 3.282, "c": 12.171}, "sites": [["Sc", "2g", 0, 0, 0.3733], ["Sc", "2h", 0.5, 0.5, 0.1794], ["Zr", "1a", 0, 0, 0], ["Rh", "1d", 0.5, 0.5, 0.5]], "relaxed_in": "r²SCAN", "starting_structure": "a calculated one from the Alexandria database"}, "ground_state": {"method": "r²SCAN", "program": "dft", "energy_above_hull_meV_per_atom": 80}, "notes_on_the_results": {"notes": ["By their coarse meshes of k-points, the list's energies can be several meV off.", "The magnetic order is undecided, since the lowest states are too close to rank with confidence. One of them has a net moment of 1.3 μB per formula unit, and the values are for another. Spins are opposed in all of the Sc1–Sc1 pairs at 3.08 Å and in none at 3.28 Å. DFT often gives a metal weak moments that the real one lacks, so this one's may not be real.", "This is the lowest state found from 31 collinear starts. The list's distances and energies, per Sc, are from rougher runs with fewer k-points, on the structure relaxed from parallel spins. With the two compared states relaxed and with the full k-points, this state lies 1.6 meV per Sc below the state that parallel spins led to. Some spins of a parallel start turned over by themselves, so there is no relaxed parallel state to compare with. One of the rougher runs did end with its spins parallel on Sc2 with the smaller Sc2 opposed (0.2 μB on only 1/4 of the Sc), at +10.9 on the list's scale. The list leaves out further states, from +8.7 up."]}}